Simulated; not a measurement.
{"formula": "ZnGeP2", "space_group": "I-42d", "property": "the optical frequencies, with the atoms that move in each", "method": {"name": "lattice dynamics at Γ, starting from the crystal as relaxed in vdW-DF-cx", "program": "VASP 6.6.1", "run_in": "vdW-DF-cx", "as_run": ["VASP calculated the vibrations at Γ from displacements in vdW-DF-cx, for the relaxed crystal."], "in_general": "The harmonic frequencies at the zone centre of the primitive cell are calculated in the ground state's own method and magnetic order, for a metal or an insulator. They leave out the longitudinal shift, anharmonicity and the rest of the zone, so they can't show that a crystal is stable. Against 15 or more crystals' measurements, r²SCAN's and HSE06's highest frequency was typically 2 or 3% off, more if soft. Our DFT code gives the force constants, or VASP the forces on displaced atoms, from which our own scripts take them. The scripts impose the crystal's symmetry and the acoustic sum rule, and find the modes."}, "notes": ["VASP calculated the vibrations at Γ from displacements in vdW-DF-cx, for the relaxed crystal."], "structure": {"cell": {"a": 5.441, "c": 10.725}, "sites": [["Zn", "4a", 0, 0, 0], ["Ge", "4b", 0, 0, 0.5], ["P", "8d", 0.2523, 0.25, 0.125]], "relaxed_in": "vdW-DF-cx", "starting_structure": "a measured one from the Crystallography Open Database"}, "values": {"lowest_optical_vibration_at_Γ_in_cm⁻¹": 90, "highest_vibration_at_Γ_without_the_longitudinal_shift_in_cm⁻¹": 386}, "notes_on_the_results": {"notes": ["Optical vibrations at Γ in cm⁻¹, each with the element that has the largest share of its kinetic energy: 90 (×2, 59% Zn), 115 (48% Zn), 118 (63% Zn), 135 (×2, 52% Ge), 201 (×2, 54% Zn), 239 (64% Ge), 316 (100% P), 319 (100% P), 329 (×2, 79% P), 338 (73% P), 354 (100% P), 358 (×2, 72% P), 370 (×2, 73% P), 378 (85% P), 386 (82% P). In a polar crystal these are the transverse frequencies.", "Each element's frequency in cm⁻¹, if one of its atoms moved in every primitive cell, all in step, with the other atoms held, as a root mean square over sites and directions: Zn 176, Ge 217 and P 320. The root mean square of all the frequencies at Γ, with the three acoustic ones as zero, is 266 cm⁻¹."]}, "run_times": {"this_calculation": ["VASP, vdW-DF-cx forces in one displaced cell for Γ phonons, 7 runs (8 atoms, 147 k-points): 72 s to 3.4 min each on 16 vCPUs, summing to 16 min."]}}